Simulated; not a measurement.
{"formula": "Sc5PdCu4", "space_group": "P4/mmm", "property": "electric field gradients and quadrupole couplings", "method": {"name": "r²SCAN", "program": "our DFT code", "known_error": "In our tests on 74 crystals, 83 quadrupole couplings of various elements lay typically 10% from the measured ones, and within 25% four times in five, though small ones can be far off."}, "notes": ["The gradients are for atoms at rest. Vzz is the tensor's principal value of largest size. A coupling is the size of eQVzz/h, for the isotope's tabulated quadrupole moment Q (Stone, IAEA, INDC(NDS)-0833, 2021). A site's number counts its element's sites in the structure's order.", "The gradient at Pd is what is left of large parts that cancel. In our repeats of gradients over 0.3 × 10²¹ V/m² that passed our other checks, our DFT code's and VASP's sizes differed by over a quarter at 3 of 36 sites of Pd and 12 of 55 of Pt."], "caution": "Some of these results are doubtful; see the notes after them.", "values": {"sites": {"Sc1": {"Vzz_1e21_V_per_m2": 0.31, "asymmetry": 0.0, "isotope": "45Sc", "quadrupole_coupling_size_MHz": 1.64, "highest_NQR_line_MHz": 0.352}, "Sc2": {"Vzz_1e21_V_per_m2": -0.14, "asymmetry": 0.0, "isotope": "45Sc", "quadrupole_coupling_size_MHz": 0.771, "highest_NQR_line_MHz": 0.165}, "Sc3": {"Vzz_1e21_V_per_m2": -0.08, "asymmetry": 0.0, "isotope": "45Sc", "quadrupole_coupling_size_MHz": 0.439, "highest_NQR_line_MHz": 0.094}, "Pd": {"Vzz_1e21_V_per_m2": -1.89, "asymmetry": 0.0, "isotope": "105Pd", "quadrupole_coupling_size_MHz": 30.2, "highest_NQR_line_MHz": 9.06}, "Cu1": {"Vzz_1e21_V_per_m2": -0.17, "asymmetry": 0.0, "Vzz_axis": "along c", "isotope": "63Cu", "quadrupole_coupling_size_MHz": 0.884, "highest_NQR_line_MHz": 0.442}, "Cu2": {"Vzz_1e21_V_per_m2": 0.59, "asymmetry": 0.0, "Vzz_axis": "along c", "isotope": "63Cu", "quadrupole_coupling_size_MHz": 3.16, "highest_NQR_line_MHz": 1.58}}}, "structure": {"cell": {"a": 3.247, "c": 16.248}, "sites": [["Sc", "1a", 0, 0, 0], ["Sc", "2g", 0, 0, 0.1987], ["Sc", "2g", 0, 0, 0.397], ["Pd", "1d", 0.5, 0.5, 0.5], ["Cu", "2h", 0.5, 0.5, 0.0982], ["Cu", "2h", 0.5, 0.5, 0.2985]], "relaxed_in": "r²SCAN", "starting_structure": "a calculated one from the Alexandria database"}, "ground_state": {"method": "r²SCAN", "program": "our DFT code", "energy_above_hull_meV_per_atom": 2, "magnetic_order": "none"}, "notes_on_the_results": {"notes": ["At Cu1, a coarser mesh of k-points changes the gradient by 15%.", "By Löwdin's projections, Cu1's d orbitals hold 9.69 electrons, and dxy + dx²−y² − (dxz + dyz)/2 − dz² is 0.00, with z along the axis of Vzz; Cu2's d orbitals hold 9.69 electrons, and dxy + dx²−y² − (dxz + dyz)/2 − dz² is 0.00, with z along the axis of Vzz. These counts move charge from anions to cations, so they compare only between sites with like neighbours, and to about 0.03 electron. A positive imbalance makes Vzz more positive, but uneven p orbitals, which aren't counted, often outweigh it.", "At Sc1, Sc2, Sc3 and Pd, a coarser mesh of k-points may change the gradient by up to a quarter, or by 0.04 × 10²¹ V/m² where it is small."]}, "run_times": {"this_property": ["Our DFT code, r²SCAN single point with electric field gradients, 2 runs (10 atoms): 11 s (1,176 k-points) and 22 s (2,352 k-points) on 16 vCPUs (AMD EPYC).", "Our DFT code, r²SCAN single point (10 atoms, 484 k-points): 28 s on 4 vCPUs (AMD EPYC).", "Together these used 11 vCPU-minutes."]}}